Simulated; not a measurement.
{"step": "Si–Si + H₂ → Si–H + H–Si", "site": "a vacancy of O", "place": "5.1 Å into the amorphous SiO₂ from interface 1, β-Ga₂O₃(-201) under amorphous SiO₂", "stack": "amorphous SiO₂ on β-Ga₂O₃(-201)", "series": ["the reactions of one O vacancy (at O195, a vacancy of O) in a stack of amorphous SiO₂ on β-Ga₂O₃(-201), by the reagent", "the step Si–Si + H₂ → Si–H + H–Si, at the O vacancy of amorphous SiO₂ in a stack of amorphous SiO₂ on β-Ga₂O₃(-201), by its depth at interface 1, β-Ga₂O₃(-201) under amorphous SiO₂"], "model": "The clean cell has 249 atoms and is 10.6 × 10.6 Å in the plane. It repeats 14 Å of β-Ga₂O₃ and 13 Å of amorphous SiO₂, with no vacuum. The periodic stack has 14 Å of β-Ga₂O₃(-201), at its own lattice, and 13 Å of amorphous SiO₂, with two abrupt interfaces and no hydrogen. The glass was melted and quenched between the crystal's faces, with springs to keep the crystal whole, on the learned potential NEP89, and then annealed on the learned potential PET-MAD, while a restraint kept the layers from polarising along the normal. This one was chosen from 8 that r²SCAN relaxed, by their energies, gaps, built-in fields and odd coordinations. r²SCAN aged it by keeping whichever of 210 local disturbances lowered it, and relaxed its atoms and its period. In r²SCAN its highest filled orbital is a tail state, mostly on one O atom. It is one model of many possible local structures. In HSE06 the clean stack has filled states on O up to 0.4 eV over the crystal's valence edge, which can take a hole from a defect.", "method": "Plane-wave PAW DFT in our DFT code, with waves that fade out about a cutoff of 510 eV and end at 561, the one k-point (¼, ¼, ¼) and 0.01 eV of Gaussian smearing. A model of springs sketched routes for this step, with its possible partners and the sides from which they meet. A learned potential followed those, and proposed 3 routes. The meta-GGA r²SCAN took a single point at each one's top, and relaxed the ends of the lowest 2, with all atoms free in a fixed lattice. It ran a climbing-image nudged elastic band of five inner images on 1 of them. The screened hybrid HSE06 then relaxed that route's ends and band again. The values in the double range-separated hybrid HISS are single points on HSE06's structures. The values in r²SCAN+rVV10 and the GGA RPBE are single points on r²SCAN's structures. The periodic images of each stage's fitted dipole are removed by this study's own model of layered dielectrics. Every functional's start, top and end were solved with a search for lower electronic states. This is one step at one site of one model, and another mechanism can be lower. The energies have no vibrations, tunnelling or temperature.", "known_errors": "Against 10 measured activation energies of H₂'s reaction with dangling bonds and of the H's loss, with zero-point terms, HSE06 was 0.35 eV off on average (16% of their size). That missed our marks, but beat predicting no change between like cases. The others' mean misses were: HISS 0.36 eV (17%), r²SCAN 0.39 eV (18%). At the Si and Ge of a channel, its barriers counted from H₂ in the gas were on average 0.33 eV too low (21%), and its energies to free an H atom 0.48 eV too high (18%). Some of the measured barriers count from H₂ dissolved in the oxide, which could move that first error by 0.1 eV (6%) either way. Those are all in Si, SiGe, SiC or SiO₂, and no other material's, passivant's or step's energy was checked. In 162 cases drawn at random, a wider search from another seed found a top over 0.1 eV lower in r²SCAN for 11, by up to 1.05 eV (65% of its barrier). In 124 cases, VASP's r²SCAN barrier on the same structures differed by 0.01 eV on average (0.9%). A site alone was relaxed once from the clean stack's structure, with no search for lower forms. ", "notes": ["In r²SCAN another route's start, with the reactants placed otherwise, lies 0.42 eV under this one's, so the barrier from there is that much higher."], "conventions": "The reaction energy is the end's less the start's. Each is this route's own local minimum, with the reactants or the products side by side, and their lowest form can lie well under it. Atoms keep their numbers in the clean stack, but for added ones and the site's own H, which follow those, and z runs across the layers. Each near atom is given in one periodic image, so a bond may cross the cell's edge. An IAO charge is an atom's charge in our DFT code's intrinsic atomic orbitals.", "bonds_in_HSE06": {"broken": ["Si155–Si162", "H250–H251"], "formed": ["Si155–H250", "Si162–H251"]}, "barrier_eV": {"HSE06": 1.78, "HISS": 1.96, "r²SCAN": 1.74, "r²SCAN+rVV10": 1.74, "RPBE": 1.61}, "reverse_barrier_eV": {"HSE06": 2.61, "HISS": 2.88, "r²SCAN": 2.55, "r²SCAN+rVV10": 2.53, "RPBE": 2.36}, "reaction_energy_eV": {"HSE06": -0.83, "HISS": -0.91, "r²SCAN": -0.8, "r²SCAN+rVV10": -0.79, "RPBE": -0.75}, "eV over the neutral site alone and H₂ in the gas": {"start": {"HSE06": 0.55, "HISS": 0.49, "r²SCAN": 0.47, "r²SCAN+rVV10": 0.37, "RPBE": 0.91}, "top": {"HSE06": 2.34, "HISS": 2.46, "r²SCAN": 2.21, "r²SCAN+rVV10": 2.11, "RPBE": 2.52}, "end": {"HSE06": -0.28, "HISS": -0.42, "r²SCAN": -0.33, "r²SCAN+rVV10": -0.42, "RPBE": 0.16}}, "agreement_of_the_functionals": {"spread_of_the_barrier": "0.35 eV, or 20% of HSE06's barrier", "all_give_the_reaction_energy_one_sign": true}, "paths": {"HSE06": {"distance_along_it_angstrom": [0.0, 1.02, 2.05, 3.21, 4.6, 5.94, 7.41], "uncorrected_energy_eV": [0.0, 0.02, 0.01, 0.22, 1.78, -0.49, -0.83], "lengths_angstrom": {"Si155–Si162": [2.43, 2.43, 2.43, 2.45, 2.78, 3.33, 3.56], "Si155–H250": [2.77, 2.61, 2.69, 2.23, 1.65, 1.46, 1.45], "Si162–H251": [3.66, 4.09, 3.55, 2.8, 1.93, 1.45, 1.45], "H250–H251": [0.74, 0.74, 0.74, 0.74, 1.06, 1.91, 1.89]}}, "r²SCAN": {"distance_along_it_angstrom": [0.0, 0.89, 1.9, 2.89, 3.85, 4.85, 5.92], "uncorrected_energy_eV": [0.0, 0.11, 0.45, 1.74, -0.05, -0.7, -0.8], "lengths_angstrom": {"Si155–Si162": [2.43, 2.44, 2.48, 2.79, 3.17, 3.45, 3.55], "Si155–H250": [2.79, 2.44, 2.18, 1.66, 1.48, 1.46, 1.45], "Si162–H251": [3.69, 3.15, 2.52, 1.94, 1.47, 1.44, 1.44], "H250–H251": [0.74, 0.74, 0.74, 1.06, 1.85, 1.93, 1.92]}}}, "hydrogen's_vibrations_in_r²SCAN": {"moving_atoms_with_all_others_held": ["H250", "H251"], "harmonic_modes_per_cm": {"start": [336, 349, 467, 499, 704, 4500], "top": ["1171i", 768, 1128, 1179, 1705, 1951], "end": [803, 897, 917, 1083, 2372, 2407], "H₂ in the gas": [4437]}, "zero_point_energy_to_add_eV": {"barrier": {"H": -0.008, "D": -0.005}, "top_over_H₂_in_the_gas": {"H": 0.14, "D": 0.1}, "reverse_barrier": {"H": -0.108, "D": -0.077}, "reaction_energy": {"H": 0.101, "D": 0.071}}}, "rates": {"about": "Estimates as (kT/h) exp(−barrier/kT), with any zero-point term above, and with no entropy or tunnelling. They are for atoms that already lie as at that end, so the supply of a reactant isn't in them. A barrier under 0.15 eV has none, nor has a path with no top between its ends, or an end that is held or that lies over a dip. The isotope ratio is from the harmonic partition functions of the modes above. An error of 0.1 eV is a factor of 18 at 125 °C, and of 6 at 400 °C.", "forward at 125 °C": {"log10_per_second": {"HSE06": -9.5, "HISS": -11.8, "r²SCAN": -9.0, "r²SCAN+rVV10": -9.0, "RPBE": -7.4}, "spread_in_decades": 4.4, "rate_over_that_with_D_for_every_moving_H": 2.0}, "forward at 400 °C": {"log10_per_second": {"HSE06": -0.1, "HISS": -1.5, "r²SCAN": 0.2, "r²SCAN+rVV10": 0.2, "RPBE": 1.2}, "spread_in_decades": 2.7, "rate_over_that_with_D_for_every_moving_H": 2.0}, "reverse at 125 °C": {"log10_per_second": {"HSE06": -18.8, "HISS": -22.2, "r²SCAN": -18.0, "r²SCAN+rVV10": -17.7, "RPBE": -15.6}, "spread_in_decades": 6.6, "rate_over_that_with_D_for_every_moving_H": 2.7}, "reverse at 400 °C": {"log10_per_second": {"HSE06": -5.6, "HISS": -7.6, "r²SCAN": -5.1, "r²SCAN+rVV10": -5.0, "RPBE": -3.7}, "spread_in_decades": 3.9, "rate_over_that_with_D_for_every_moving_H": 2.0}}, "electrons_in_HSE06": {"gap of β-Ga₂O₃, eV": 4.19, "start": {"iao_charges": {"H250": 0.01, "H251": 0.0, "Si162": 1.35, "Si155": 1.41}, "localised orbitals over the valence edge of β-Ga₂O₃": [{"eV": 0.11, "spin": "both", "filling": 1.0, "largest_shares": {"Si162": 0.24, "Si155": 0.23, "O187": 0.1, "O197": 0.08}}]}, "top": {"iao_charges": {"H250": -0.12, "H251": 0.04, "Si162": 1.3, "Si155": 1.54}, "localised orbitals over the valence edge of β-Ga₂O₃": [{"eV": 1.78, "spin": "both", "filling": 1.0, "largest_shares": {"H250": 0.27, "Si162": 0.2, "H251": 0.16, "Si155": 0.06}}]}, "end": {"iao_charges": {"H250": -0.18, "H251": -0.17, "Si162": 1.52, "Si155": 1.59}, "localised orbitals over the valence edge of β-Ga₂O₃": [{"eV": -0.12, "spin": "both", "filling": 1.0, "largest_shares": {"H250": 0.22, "H251": 0.21, "O197": 0.09, "O209": 0.07}}]}}, "ends_in_HSE06": {"start": [{"atom": "H250", "bonds_angstrom": {"H251": 0.737}}, {"atom": "H251", "bonds_angstrom": {"H250": 0.737}}, {"atom": "Si162", "bonds_angstrom": {"O192": 1.615, "O187": 1.628, "O209": 1.646, "Si155": 2.43}, "bond_angles_degrees": [100.6, 102.6, 102.7, 105.1, 105.2, 137.3]}, {"atom": "Si155", "bonds_angstrom": {"O234": 1.619, "O201": 1.621, "O197": 1.648, "Si162": 2.43}, "bond_angles_degrees": [98.3, 100.0, 103.6, 107.9, 117.0, 128.2]}], "end": [{"atom": "H250", "bonds_angstrom": {"Si155": 1.447}}, {"atom": "H251", "bonds_angstrom": {"Si162": 1.445}}, {"atom": "Si162", "bonds_angstrom": {"H251": 1.445, "O192": 1.609, "O187": 1.613, "O209": 1.635}, "bond_angles_degrees": [106.1, 106.8, 108.8, 110.9, 111.7, 112.6]}, {"atom": "Si155", "bonds_angstrom": {"H250": 1.447, "O201": 1.599, "O234": 1.623, "O197": 1.636}, "bond_angles_degrees": [102.4, 102.8, 104.8, 107.3, 118.6, 122.0]}]}, "near_atoms_in_HSE06_angstrom": {"start": {"H251": [1.43, -1.2, 0.6], "H250": [2.13, -1.12, 0.38], "Si155": [0.86, 1.29, -0.15], "Si162": [-1.37, 0.65, -0.87], "O192": [-1.07, -0.39, -2.06], "O201": [1.54, 1.08, 1.31], "O197": [1.74, 0.8, -1.46], "O221": [0.02, -2.69, -0.01], "O231": [-2.01, -1.74, 1.39], "O234": [0.82, 2.91, -0.16], "O209": [-2.76, 0.11, -0.17], "O187": [-1.85, 2.02, -1.6], "Si154": [-3.08, -0.55, 1.28], "O226": [-2.71, 0.62, 2.33], "Si156": [2.55, -0.13, -2.51], "O248": [-2.16, 2.84, 0.83], "Si175": [1.1, -3.54, -0.89], "O219": [3.47, -1.09, -1.62], "Si179": [2.7, 1.21, 2.43], "Si181": [-1.98, -0.82, -3.33], "O191": [1.69, -1.54, 3.38], "Si164": [-2.18, 3.33, -0.72], "Si183": [-2.78, 2.23, 2.21], "Si159": [0.58, 4.16, -1.12], "O202": [2.69, -3.29, -0.7], "O204": [3.83, 0.12, 2.06], "O210": [3.54, -2.5, 1.87], "O205": [-3.23, -1.7, -2.77], "Si161": [2.35, -2.94, 2.95], "O228": [1.39, 3.82, -2.48], "O227": [-2.45, 0.43, -4.22], "Si166": [3.91, -2.62, -1.54]}, "top, those over 0.1 Å from the start": {"H251": [0.0, 0.0, 0.0], "H250": [0.95, -0.44, 0.15], "Si155": [1.06, 1.18, -0.14], "Si162": [-1.57, 0.67, -0.9], "O192": [-1.18, -0.39, -2.06], "O201": [1.74, 1.27, 1.33], "O197": [1.79, 0.88, -1.58], "O231": [-1.95, -1.61, 1.25], "O234": [0.69, 2.77, -0.24], "O209": [-3.0, 0.17, -0.24], "O187": [-1.97, 2.05, -1.66], "Si179": [2.81, 1.3, 2.52], "O204": [3.93, 0.22, 2.14], "O210": [3.5, -2.39, 1.86]}, "end, those over 0.1 Å from the start": {"H251": [-1.17, 0.76, 0.25], "H250": [0.49, 0.12, -0.37], "Si155": [1.41, 1.24, -0.31], "Si162": [-2.05, 0.63, -0.89], "O192": [-1.36, -0.33, -1.98], "O201": [2.1, 1.11, 1.13], "O197": [2.26, 1.08, -1.7], "O221": [0.14, -2.68, 0.01], "O231": [-2.01, -1.59, 1.13], "O234": [0.81, 2.75, -0.28], "O209": [-3.46, 0.02, -0.32], "O187": [-2.3, 2.05, -1.61], "Si154": [-3.28, -0.6, 1.19], "O226": [-2.85, 0.62, 2.17], "Si156": [2.84, -0.13, -2.62], "Si179": [2.89, 1.24, 2.51], "O191": [1.64, -1.57, 3.48], "Si164": [-2.28, 3.39, -0.71], "O202": [2.78, -3.35, -0.64], "O204": [4.06, 0.16, 2.35], "O210": [3.44, -2.45, 1.94], "O205": [-3.21, -1.82, -2.98], "Si161": [2.29, -2.96, 3.02]}}, "run_times": ["r²SCAN relaxation in our DFT code (249 atoms): 51 s on 16 vCPUs (AMD EPYC).", "r²SCAN single point with a search for lower states in our DFT code, 5 runs (248 to 250 atoms): 101 to 388 s each on 16 vCPUs (AMD EPYC, AMD EPYC 9755, Intel Xeon).", "sketches of the reaction's routes from a model of springs: 4 s on 2 vCPUs (AMD EPYC).", "searches for saddles and their ends with a learned potential, and not DFT (250 atoms): 61 s on one shared H100.", "r²SCAN single point in our DFT code, 3 runs (250 atoms): 53 to 155 s each on 16 vCPUs (AMD EPYC, Intel Xeon).", "r²SCAN relaxation of a reaction's end in our DFT code, 4 runs (248 to 250 atoms): 90 to 228 s each on 16 vCPUs (AMD EPYC, AMD EPYC 9755).", "r²SCAN relaxation of a reaction's end in our DFT code (250 atoms): 11 s on one H100.", "r²SCAN elastic band in our DFT code (250 atoms): 2,883 s on 16 vCPUs (Intel Xeon).", "HSE06 relaxation in our DFT code (249 atoms): 293 s on 16 vCPUs (AMD EPYC).", "HSE06 single point with a search for lower states in our DFT code (249 atoms): 37 s on one H200.", "HSE06 relaxation of a reaction's end in our DFT code, 2 runs (250 atoms): 294 to 547 s each on 16 vCPUs (AMD EPYC, Intel Xeon 6975P-C).", "HSE06 elastic band in our DFT code (250 atoms): 2,687 s on 32 vCPUs (AMD EPYC).", "HSE06 single point with a search for lower states in our DFT code, 3 runs (250 atoms): 36 to 38 s each on one H100.", "HSE06 relaxation of a reaction's end in our DFT code (248 atoms): 15 s on one H100.", "HSE06 single point with a search for lower states in our DFT code (248 atoms): 913 s on 32 vCPUs (Intel Xeon).", "HISS single point with a search for lower states in our DFT code, 4 runs (249 to 250 atoms): 52 to 61 s each on one H100.", "HISS single point with a search for lower states in our DFT code (248 atoms): 656 s on 32 vCPUs (AMD EPYC).", "RPBE single point with a search for lower states in our DFT code, 5 runs (248 to 250 atoms): 105 to 478 s each on 16 vCPUs (AMD EPYC, AMD EPYC 9755, Intel Xeon).", "r²SCAN+rVV10 single point with a search for lower states in our DFT code, 5 runs (248 to 250 atoms): 120 to 468 s each on 16 vCPUs (AMD EPYC, Intel Xeon).", "r²SCAN displacements of hydrogen in our DFT code, 3 runs (250 atoms): 289 to 623 s each on 16 vCPUs (AMD EPYC, AMD EPYC 9755)."]}